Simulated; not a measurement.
{"formula": "La3Ga3Al", "space_group": "C2/m", "property": "magnetic ground state among collinear orders", "method": {"name": "r²SCAN", "program": "dft", "known_error": "On metals with no moment on V to Ni or in an f shell in our tests, it told rightly whether a magnet has a net moment or is an antiferromagnet in 4 of 7, gave moments to 7 of 18 that have no magnetic order, and made weak magnets' moments several times too large. Its competing phases and elements may have used any of our builds. Put on one zero, their energies agreed within 0.13 meV per atom in nine of ten, but about one magnetic run in fifty ended in another state."}, "notes": ["The moments are spins alone, and a site's is that within a sphere whose radius is about 0.4 of its atom's shortest bond.", "A label such as La1 counts that element's sites, in the structure's order.", "The polarisation is averaged over about 0.1 eV.", "r²SCAN can give a metal moments that are too large, or that the real one lacks, and can choose the wrong order."], "caution": "Some of these results are doubtful; see the notes after them.", "structure": {"cell": {"a": 11.666, "b": 4.501, "c": 14.777, "beta": 109.94}, "sites": [["La", "4i", 0.0222, 0, 0.3853], ["La", "4i", 0.1053, 0, 0.9217], ["La", "4i", 0.242, 0, 0.2251], ["Ga", "4i", 0.3477, 0, 0.4565], ["Ga", "4i", 0.4003, 0, 0.9243], ["Ga", "4i", 0.4629, 0, 0.7683], ["Al", "4i", 0.2704, 0, 0.6084]], "relaxed_in": "r²SCAN", "starting_structure": "a calculated one from the Alexandria database"}, "values": {"magnetic_order": "ferromagnetic", "kind_of_order_is_decided_in_this_method": true, "net_moment_μB_per_formula_unit": 0.91, "magnetisation_T": 0.058, "site_moments_μB": {"La1": 0.06, "La2": 0.12, "La3": 0.12}, "spin_polarisation_at_fermi_level_percent": 25, "list_of_orders": [{"order": "parallel spins", "energy_meV_per_magnetic_atom": 0}, {"order": "no moments", "energy_meV_per_magnetic_atom": 25}]}, "ground_state": {"method": "r²SCAN", "program": "dft", "energy_above_hull_meV_per_atom": 21}, "notes_on_the_results": {"notes": ["By their coarse meshes of k-points, the list's energies can be several meV off.", "This is the lowest state found from seven collinear starts. The list's distances and energies, per magnetic atom, are from rougher runs with fewer k-points, on the structure relaxed from parallel spins. With the two compared states relaxed and with the full k-points, the best other state lies 21 meV per magnetic atom higher. Most of the moment lies outside the spheres of the atoms that count as magnetic, so these energies aren't couplings between those atoms' spins. The atoms that count as magnetic here are 2/3 of the La."]}}